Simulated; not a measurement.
{"formula": "AuSbO3", "space_group": "C2/m", "property": "point defect", "of": {"defect": "Er on Sb's site"}, "method": {"name": "r²SCAN supercell at one k-point, searched from several starting structures in PBEsol, corrected for its size, and set against HSE06's band edges, with the 4f electrons of Er held in the core, as many as Er³⁺ has", "program": "VASP 6.6.1, with our DFT code for the band edges and the permittivity, and pydefect 0.10.1 for the correction", "known_error": "This sort of defect wasn't checked systematically, but donors' levels deeper than 0.1 eV were 0.4 eV from measured ones on average, and anion vacancies' 0.6 eV; any level at which the 4f shell of Er gains or loses an electron is missing, and so is any charge that needs one; formation energies were 0.5 eV off for Schottky and Frenkel pairs, nearly all in halides, and a like calculation of neutral oxygen vacancies was 0.8 eV off; those tests had no host whose gap r²SCAN closes."}, "notes": ["Charges from +2 to −2 were calculated, in a supercell of 60 atoms whose images lie 9.5 Å apart. There, at one mean-value k-point, away from Γ, VASP relaxed 13 defect structures with PBEsol, and then, with r²SCAN, the best at each charge that the defect held. A relaxation stops, often at its first step in the second functional, once it is predicted to gain under 4 meV more in the first or 8 meV in the second, and that gain is counted. One that runs out of steps may have up to 50 meV left. The size correction (after Kumagai and Oba) uses a static permittivity of 5.7 to 7.8 by axis, from our DFT code's perturbation theory with r²SCAN. That functional gives this crystal next to no gap, so the permittivity is a rough one, from a coarse k-mesh that avoids the points of high symmetry, and with the response to a field in HSE06.", "The 4f electrons of Er are held in the core, so any band edge, level or trapping that they would bring is left out."], "caution": "Some of these results are doubtful; see the notes after them.", "values": {"host_band_gap_eV": 0.52, "stable_charges": [-1, -2], "further_charges_may_be_stable": true, "transition_levels": [{"charges": "-1/-2", "above_valence_band_eV": null, "below_conduction_band_eV": null}], "formation_energy_with_fermi_level_at_valence_band_top_eV": {"-1": null, "-2": 3.06}, "formation_energy_with_fermi_level_in_mid_gap_eV": 2.54, "growth_for_these_energies": {"chemical_potentials_from_elements_at_0_K_eV": {"Er": -10.67, "Sb": -4.35}, "in_equilibrium_with": ["the phases into which the crystal would decompose, in its place", "elemental Au", "solid Au₂O₃ from the Materials Project", "solid Sb₂O₅", "solid ErSbO₄ from the Materials Project"]}}, "structure": {"cell": {"a": 5.394, "b": 9.218, "c": 6.471, "beta": 105.76}, "sites": [["Au", "4g", 0, 0.1813, 0], ["Sb", "4h", 0, 0.34, 0.5], ["O", "4i", 0.4458, 0, 0.6832], ["O", "8j", 0.1294, 0.1893, 0.329]], "relaxed_in": "r²SCAN", "starting_structure": "a calculated one from the Open Quantum Materials Database"}, "ground_state": {"method": "r²SCAN", "program": "our DFT code", "energy_above_hull_meV_per_atom": 40, "magnetic_order": "none"}, "notes_on_the_results": {"notes": ["The perfect crystal gains by a distortion that a defect or a carrier set off in another calculation, so it is probably unstable at 0 K, and these numbers are for the undistorted form.", "Aligned by the mean electrostatic potential, HSE06's valence-band top lies 0.40 eV below r²SCAN's, and its conduction-band bottom 0.11 eV above r²SCAN's, whose gap is 0.01 eV with the supercell's settings. Since its bands meet or nearly do, r²SCAN's edges needn't be the same states as HSE06's, so whatever rests on them is rough. Spin–orbit coupling is left out, and may narrow that gap by up to a few tenths of an eV. Unless it is said below, a deep level stays put while those edges move, so its depth changes by that edge's shift.", "The level (−1/−2) isn't settled: at a charge of −1, its hole might trap itself in so polar a crystal, and no distortion that would trap it was calculated. It isn't known whether the defect can turn positive.", "At a charge of −2, it has 6 O at 2.17 to 2.24 Å, where Sb had 6 O at 1.96 to 2.02 Å.", "By these energies the crystal can't form from O₂ at 1000 K and 1 bar (−1.10 eV for O), so, of the growths that its competing phases allow, the one that needs the least of that gas is taken, whether or not it is the best. These energies put the crystal 40 meV per atom above its competing phases of other formulas, so it is taken as level with them, which narrows the chemical potentials' range or fixes them.", "These further numbers aren't settled. With a calculated band mass of 20 free-electron masses, a hydrogen-like model would bind the hole at a charge of −1 by roughly 25 eV, though it doesn't hold for so tight an orbit.", "Whether a charge more positive than −1 is stable isn't known, since that turns on an energy that this method can't give.", "These numbers aren't settled, and are only for information. With the Fermi level at the valence-band top, the formation energy came out at 2.56 eV or less at a charge of 0 and 2.81 eV or less at −1. A bound isn't a run's energy, but that of the next charge with a weakly bound carrier added.", "An electron that might trap itself beside it wasn't sought. With so narrow a gap in r²SCAN the bands are far from parabolic, so the band mass is rough, and so is a shallow level's depth. Only the nearest neighbours are listed, so longer bonds may be left out.", "The remaining notes are on the crystal's structure and ground state.", "The ground state's bands, in r²SCAN, touch or overlap only slightly, and that functional can close a real gap."]}, "run_times": {"this_property": ["Our DFT code, r²SCAN single point, 2 runs (10 atoms): 5 s (63 k-points) and 9 s (245 k-points) on 4 vCPUs.", "Our DFT code, r²SCAN single point with band energies, 5 runs (10 atoms): from 8 s (180 k-points, bands at 27 k-points) to 2.7 min (180 k-points, bands at 1,373 k-points) on 4 vCPUs, summing to 3.4 min.", "Our DFT code, HSE06 single point with band energies, 2 runs (10 atoms, 100 k-points): 52 s (bands at 4 k-points) and 2.2 min (bands at 5 k-points) on 16 vCPUs.", "Our DFT code, r²SCAN DFPT permittivity and Born charges with their ground state (10 atoms, 48 k-points): 2.4 min on 4 vCPUs (AMD EPYC 9R45).", "Our DFT code, HSE06 DFPT permittivity and Born charges with their ground state (10 atoms, 48 k-points): 12 min on 16 vCPUs (AMD EPYC).", "Our DFT code, r²SCAN DFPT Γ-point phonons with their ground state (10 atoms, 48 k-points): 20 s on 16 vCPUs (AMD EPYC).", "pydefect, finite-size charge corrections, 11 runs: 2 to 3 s each on 4 vCPUs, summing to 28 s.", "Its runs, timed or not, include those on the perfect crystal, and any on an element, but not those behind its hull of competing phases."]}}